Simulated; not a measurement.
{"formula": "Ca2ZnHfS5", "space_group": "Cmc2_1", "property": "relaxed structure and formation energy", "method": {"name": "r²SCAN", "program": "dft", "known_error": "On compounds other than oxides and halides in our tests, it missed measured formation enthalpies by 0.06 eV per atom and volumes by 1.6% on average. Its competing phases and elements may have used any of our builds. Put on one zero, their energies agreed within 0.13 meV per atom in nine of ten, but about one magnetic run in fifty ended in another state."}, "notes": ["A learned potential took the relaxation's first steps, and DFT finished it. No distortion of lower symmetry was looked for, except any that an order of spins or orbitals brings, so the crystal may be unstable against one.", "The values with spin–orbit coupling rest on a further run, with no atom moved. All the others leave it out.", "The hull is built from a list of measured and predicted phases of these elements, in the same method. Most of those were relaxed by a learned potential and then loosely by DFT, which in a few left the potential's cell as it was.", "In our tests the cohesive energies of 22 transition metals missed by 0.4 eV per atom on average, and a compound carries its elements' errors in proportion.", "A label such as Ca1 counts that element's sites, in the structure's order.", "Our list of phases has no other structure of this formula, so none was compared.", "The gap in r²SCAN is typically 20 to 30% too narrow, by our tests."], "structure": {"cell": {"a": 3.786, "b": 16.506, "c": 12.327}, "sites": [["Ca", "4a", 0, 0.0935, 0], ["Ca", "4a", 0, 0.1255, 0.3484], ["Zn", "4a", 0, 0.4407, 0.222], ["Hf", "4a", 0, 0.2172, 0.6355], ["S", "4a", 0, 0.0617, 0.6134], ["S", "4a", 0, 0.2751, 0.9922], ["S", "4a", 0, 0.2958, 0.274], ["S", "4a", 0, 0.3663, 0.6622], ["S", "4a", 0, 0.4998, 0.3865]], "relaxed_in": "r²SCAN", "before_relaxation": {"source": "a calculated one from the Alexandria database", "space_group": "Cmc2_1", "cell": {"a": 3.798, "b": 16.583, "c": 12.392}, "sites": [["Ca", "4a", 0, 0.0929, 0], ["Ca", "4a", 0, 0.1251, 0.3473], ["Zn", "4a", 0, 0.439, 0.2201], ["Hf", "4a", 0, 0.2184, 0.6333], ["S", "4a", 0, 0.0633, 0.6098], ["S", "4a", 0, 0.2737, 0.9903], ["S", "4a", 0, 0.2942, 0.2713], ["S", "4a", 0, 0.3671, 0.6611], ["S", "4a", 0, 0.4993, 0.3849]]}}, "values": {"formation_energy_eV_per_atom": -1.856, "energy_above_hull_meV_per_atom": 62, "cohesive_energy_eV_per_atom": 4.83, "band_gap_eV": 1.43, "gap_is_direct": false, "least_direct_gap_eV": 1.51, "density_g_per_cm3": 4.18, "volume_Å3_per_atom": 21.4, "magnetic_order": "none", "formation_energy_with_spin_orbit_eV_per_atom": -1.855, "band_gap_with_spin_orbit_eV": 1.43, "least_direct_gap_with_spin_orbit_eV": 1.51, "dimensions_of_bonding": 3, "is_polar": true, "nearest_neighbours_Å": {"Zn–S": 2.25, "Hf–S": 2.48, "Ca–S": 2.81}, "neighbours": {"Ca1": "6 S at 2.81 to 3.00 Å", "Ca2": "8 S at 2.85 to 3.43 Å", "Zn": "4 S (1 at 2.25, 2 at 2.32 and 1 at 2.47 Å) [ZnS₄, with angles of 98, 101, 109 and 122°]", "Hf": "6 S at 2.48 to 2.59 Å [HfS₆ octahedron, angles 85 to 95°]", "S1": "2 Zn at 2.32 Å (109° apart), 1 Hf at 2.58 Å and 2 Ca at 2.92 and 3.43 Å", "S2": "2 Hf at 2.59 Å (94° apart) and 3 Ca (1 at 3.00 and 2 at 3.07 Å)", "S3": "1 Zn at 2.47 Å, 2 Hf at 2.56 Å and 1 Ca at 2.96 Å", "S4": "1 Hf at 2.48 Å and 4 Ca (2 at 2.83 and 2 at 2.98 Å)", "S5": "1 Zn at 2.25 Å and 4 Ca (2 at 2.81 and 2 at 2.85 Å)"}, "shortest_distances_of_other_pairs_Å": {"Zn–Hf": 3.39, "Ca–Ca": 3.79, "Zn–Zn": 3.79, "Hf–Hf": 3.79, "Ca–Hf": 3.85, "Ca–Zn": 3.91}, "lowest_mixture_of_other_formulas": [{"formula": "Ca6HfS8", "space_group": "Fm-3m", "share_of_atoms": 0.556, "formation_energy_eV_per_atom": -2.338, "structure_is_by_analogy": true}, {"formula": "HfS2", "space_group": "P-3m1", "share_of_atoms": 0.222, "formation_energy_eV_per_atom": -1.804, "structure_is_from": "the Materials Project"}, {"formula": "ZnS", "space_group": "F-43m", "share_of_atoms": 0.222, "formation_energy_eV_per_atom": -0.982, "structure_is_from": "the Materials Project"}], "energy_above_that_mixture_meV_per_atom": 62}, "notes_on_the_results": {"notes": ["Through its 6 S, Ca1 shares a face with 1 Ca, edges with 3 Ca and 2 Hf, and corners with 6 Ca (Ca–S–Ca 124 to 163°), 4 Zn and 1 Hf. Through its 8 S, Ca2 shares faces with 3 Ca and 1 Hf, edges with 1 Ca and 2 Hf, and corners with 6 Ca, 5 Zn and 2 Hf. Through its 4 S, Zn shares edges with 2 Hf, and corners with 9 Ca and 2 Zn (Zn–S–Zn 109°). Through its 6 S, Hf shares a face with 1 Ca, edges with 4 Ca, 2 Zn and 2 Hf, and corners with 3 Ca.", "The formation energy is relative to fcc Ca, hcp Zn, hcp Hf and orthorhombic S₈.", "No moments survive from a start with parallel spins.", "The band gap is indirect, from Γ to the zone-boundary point k = (0, 1, 0). The least direct gap lies at Γ. Here k is in the reciprocal axes of the conventional cell."]}, "run_times": {"relaxation_and_ground_state": ["The learned potential PET-MAD, first guess at the structure, which DFT may not use (18 atoms): 15 s on 4 vCPUs (AMD EPYC).", "r²SCAN single point, 3 runs (18 atoms): from 15 s (20 k-points) to 35 s (24 k-points, spin-polarised) on 4 vCPUs (AMD EPYC), summing to 84 s.", "r²SCAN relaxation (18 atoms, 24 k-points, 8 steps): 47 s on 4 vCPUs (AMD EPYC).", "r²SCAN single point with band energies (18 atoms, 24 k-points, bands at 48 k-points): 16 s on 16 vCPUs (AMD EPYC).", "r²SCAN single point with band energies (18 atoms, 24 k-points, bands at 8 k-points): 19 s on 4 vCPUs (AMD EPYC).", "r²SCAN+SOC single point with band energies (18 atoms, 20 k-points, bands at 8 k-points): 24 s on 16 vCPUs (AMD EPYC).", "Together these used 22 vCPU-minutes."]}}